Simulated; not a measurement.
{"property": "hyperfine couplings of a paramagnetic defect, as ESR and ENDOR would see them", "host": "bixbyite In₂O₃", "formula": "In2O3", "defect": "Ti on a site of In next to a vacancy of In", "symbol": "Ti_In–v_In", "charge": -1, "spin_S": "1/2", "lies_on": "site 1 of In's 2 kinds (6 O at a mean 2.18 Å in the crystal) and site 2 of In's 2 kinds (6 O at a mean 2.19 Å in the crystal)", "method": "Every coupling is calculated by DFT, and not measured, in the plane-wave PAW program VASP 6.6.1 (a patched build), with the tensors as in Szász, Hornos, Marsman and Gali (Phys. Rev. B 88, 075202). Each is under its method's name: the screened hybrid HSE06; DD-PBE0, an unscreened hybrid with a share of 1/ε∞ = 0.232 of exact exchange (with ε∞ from r²SCAN in our DFT code); the meta-GGA r²SCAN; or the GGA PBEsol. With less exact exchange a trapped carrier tends to spread further. The cell has 160 sites, on r²SCAN's lattice from our DFT code, with the Γ point alone, a cutoff of 400 eV and the PAW files In_d, O and Ti_sv. The starting structure and the spin came from an earlier search over sites, shapes and spins, in r²SCAN and HSE06 in our DFT code. HSE06 relaxed it at that spin, aiming at forces under 0.05 eV/Å. Each method was then made self-consistent at that one structure and spin, from HSE06's orbitals. The contact term includes VASP's perturbative term for the core's polarisation at O and Ti, which VASP finds with a GGA's potential in every method. It leaves out the frozen core's polarisation at In. The calculation is scalar-relativistic, with no spin–orbit coupling, and so has no g shift and no orbital term. It has no vibrations either. Nuclear spins, moments and abundances are from EasySpin's table, after Stone (IAEA INDC(NDS)-0658 and 0650).", "lab_check": "For nuclei other than transition-metal guests' own, the method passed its check against 73 measured couplings of 45 centres: HSE06's median error in a coupling's size was 7%, with 65 within 30%. DD-PBE0's was 7%, r²SCAN's 10% and PBEsol's 19%. HSE06's median error in 16 measured quadrupole couplings' sizes was 8%, and 58 of 71 centres had the point group of their source's model. Signs weren't checked, and many of the measured values were read from abstracts or from others' tables. Another 8 measured centres have no finished calculation.", "known_error": "In tests in HSE06 on a few centres, the largest coupling of the atom with the most spin changed by up to 7% in a cell twice as large (5 centres, in SiC, AlN, Si₃N₄ and HfO₂), by up to 3% with a higher cutoff and finer grids (9 centres), and by under 1% when relaxed further (10). In the first two of those tests, weaker couplings changed by up to 11% and 6%. All of those were at the Γ point. For five more centres in smaller cells of InGaZnO₄, In₂O₃ and ZnO, three of them at a mean-value point, the higher cutoff and finer grids changed none by over 4%. In narrower gaps the spin reaches further, and the errors are larger: for Se⁺ in Si, in PBEsol, 512 sites on a mesh changed the nearest Si's coupling by about 20%, and a weaker one by over a factor of two. Each PAW file was tested on a few small radicals or free ions, against all-electron X2C in PySCF in the same functional, with the coupling's operator by our own code. Each isotope below has VASP's error in a for the worst test with s-like spin, and for the worst with pure p or d spin, whose a comes from polarisation alone, where there was such a test. Those errors are percentages of the all-electron HSE06 value, and a positive one lies on the side away from zero. With p or d spin, much of r²SCAN's and PBEsol's difference from HSE06 in a is this error in the core's treatment, so b and the atoms' spins compare the functionals more fairly. The field gradients weren't tested in that way. Quadrupole couplings of B, Zn, Ga, Ge and In may be somewhat off. Searching 61 defects again, with three times the random moves, found a lower state at 7 of their 183 stable charges (4%).", "definitions": "Couplings are for H = S·A·I, with the state's whole spin S, and include the sign of the isotope's magnetic moment. The isotropic part a is the contact term. The axial part b is half of the dipolar principal value of largest size, so an axial tensor has a + 2b along its axis and a − b across it. At g = 2, 28.0 MHz splits a line by 1 mT. Vzz is the electric field gradient's principal value of largest size, and η is |Vxx − Vyy|/|Vzz|. In the methods other than HSE06, b and Vzz are from the principal values whose axes lie nearest to HSE06's. An atom's spin is the net spin, in electrons, of all the space that is nearer to it than to any other atom, so a vacancy's is shared among its neighbours. The parts by angular momentum are those within its PAW sphere, which misses much of a diffuse orbital and can take in some of a neighbour's. Places are in Å from the defect's middle. They and the axes are in the Cartesian frame of the primitive cell below. A small v is a vacancy.", "notes": ["In the search this charge was never the lowest, at any Fermi level in the gap, so it would be seen only out of equilibrium, as after light or irradiation."], "structure_in_HSE06": {"in_words": "One Ti lies on a 6-fold site of In, with 6 O at 1.82 to 2.22 Å. A 6-fold site of In is empty, 3.23 Å from the Ti.", "atoms_as_element_x_y_z_spin": ["Ti -1.06 0.00 1.22 0.00", "O 0.02 1.37 0.72 0.00", "O -0.45 -1.38 0.17 0.00", "O -2.44 0.83 0.00 0.00", "O 0.14 -0.81 2.66 0.00", "O -2.51 -1.28 2.22 0.00", "O 2.67 -1.00 -0.07 0.03", "O 2.69 1.00 -2.36 0.86", "O -2.07 1.36 2.66 0.00", "O -0.25 1.57 -2.51 0.00", "O 0.13 -1.47 -2.94 0.00"]}, "spin_on_all_atoms_by_element": {"HSE06": {"In": -0.02, "O": 1.02, "Ti": 0.0}, "DD-PBE0": {"In": -0.02, "O": 1.02, "Ti": 0.0}, "r²SCAN": {"In": -0.03, "O": 1.03, "Ti": 0.0}, "PBEsol": {"In": -0.02, "O": 1.02, "Ti": 0.0}}, "isotopes": {"⁴⁷Ti": {"I": "5/2", "γ/2π_MHz/T": -2.404, "Q_barn": 0.302, "natural_abundance_percent": 7.44, "tests_on_radicals": {"with pure d spin": {"all_electron_a_in_HSE06_MHz": 54.8, "VASP's_error_percent": {"HSE06": 21, "r²SCAN": -7}}, "with s-like spin": {"all_electron_a_in_HSE06_MHz": -40.1, "VASP's_error_percent": {"HSE06": -18, "r²SCAN": 28, "PBEsol": -20}}, "VASP's_error_in_b_in_HSE06_percent": 6}}, "¹⁷O": {"I": "5/2", "γ/2π_MHz/T": -5.774, "Q_barn": -0.0256, "natural_abundance_percent": 0.038, "tests_on_radicals": {"with s-like spin": {"all_electron_a_in_HSE06_MHz": -275, "VASP's_error_percent": {"HSE06": 3, "r²SCAN": 15, "PBEsol": 6}}, "with pure p spin": {"all_electron_a_in_HSE06_MHz": -58.8, "VASP's_error_percent": {"HSE06": 5, "r²SCAN": 69, "PBEsol": 19}}, "VASP's_error_in_b_in_HSE06_percent": 2}}, "¹¹⁵In": {"I": "9/2", "γ/2π_MHz/T": 9.386, "Q_barn": 0.77, "natural_abundance_percent": 95.71, "tests_on_radicals": {"with s-like spin": {"all_electron_a_in_HSE06_MHz": 3007, "VASP's_error_percent": {"HSE06": -3, "r²SCAN": 0, "PBEsol": 1}}, "with pure p spin": {"all_electron_a_in_HSE06_MHz": -489, "VASP's_error_percent": {"HSE06": -3, "r²SCAN": 2, "PBEsol": -2}}, "VASP's_error_in_b_in_HSE06_percent": 0}}}, "about_the_shells": "No symmetry was imposed on the runs. The approximate point group has those of the crystal's operations that keep the nearby atoms within 0.07 Å (0.2 Å in a flexible network, if its bonds match), and the main spins and their couplings within 15%, in HSE06 or on a mesh if one was run. Spins and tensors are averaged over it, since the supercell and its k-point often have less symmetry than the defect. Where they split like nuclei by more than that, the group found is too low. A shell is the nuclei of one element that lie about as far from the defect's middle and whose principal values match within about 5% of the largest, by symmetry or by chance. Its values are their mean, and its place, neighbours and axis are those of one of them. Only the defect's own atoms, those with the most spin and the most strongly coupled are given, and none that lies nearly as close to the defect's image in the next cell. The values are for one frozen structure, whose spin can be gathered on fewer atoms than ESR finds. A real centre that hops or tunnels between like distortions shows their average, and one on another of the host's sites may differ.", "approximate_point_group": "C1", "shells": [{"nucleus": "⁴⁷Ti", "count": 1, "role": "the defect's own", "place_Å": "-1.06 0.00 1.22", "from_the_nearest_atom_with_the_most_spin_Å": 5.28, "neighbours": "6 O at 1.82 to 2.22 Å", "spin_on_each_atom": {"HSE06": 0.0, "DD-PBE0": 0.0, "r²SCAN": 0.0, "PBEsol": -0.001}, "isotropic_a_MHz": {"HSE06": 0.02, "DD-PBE0": 0.02, "r²SCAN": 0.06, "PBEsol": 0.09}, "core's_part_of_a_in_HSE06_MHz": -0.01, "axial_b_MHz": {"HSE06": -0.03, "DD-PBE0": -0.03, "r²SCAN": -0.03, "PBEsol": -0.03}, "principal_values_in_HSE06_MHz": [0.05, -0.05, 0.04], "quadrupole_coupling_eQVzz/h_MHz": {"HSE06": -30.5, "DD-PBE0": -30.6, "r²SCAN": -30.4, "PBEsol": -31.3}, "η_in_HSE06": 0.77}, {"nucleus": "¹⁷O", "count": 1, "role": "the one with the most spin in HSE06", "place_Å": "2.69 1.00 -2.36", "neighbours": "3 In at 2.20 to 2.27 Å", "spin_on_each_atom": {"HSE06": 0.864, "DD-PBE0": 0.857, "r²SCAN": 0.759, "PBEsol": 0.593}, "spin_in_its_sphere_in_HSE06": {"s": 0.013, "p": 0.691}, "isotropic_a_MHz": {"HSE06": -49.1, "DD-PBE0": -47.2, "r²SCAN": -91.3, "PBEsol": -24.2}, "core's_part_of_a_in_HSE06_MHz": 109, "axial_b_MHz": {"HSE06": -126, "DD-PBE0": -125, "r²SCAN": -112, "PBEsol": -85.4}, "principal_values_in_HSE06_MHz": [-301, 77.0, 76.3], "axis_of_b_in_HSE06": "-0.48 -0.58 0.66", "quadrupole_coupling_eQVzz/h_MHz": {"HSE06": -14.1, "DD-PBE0": -14.0, "r²SCAN": -11.9, "PBEsol": -8.02}, "η_in_HSE06": 0.11}, {"nucleus": "¹¹⁵In", "count": 1, "place_Å": "4.00 -0.04 -3.80", "from_the_nearest_atom_with_the_most_spin_Å": 2.2, "neighbours": "6 O at 2.16 to 2.20 Å", "spin_on_each_atom": {"HSE06": -0.006, "DD-PBE0": -0.006, "r²SCAN": -0.006, "PBEsol": -0.004}, "spin_in_its_sphere_in_HSE06": {"s": -0.006, "p": -0.006, "d": 0.003}, "isotropic_a_MHz": {"HSE06": -160, "DD-PBE0": -158, "r²SCAN": -170, "PBEsol": -147}, "axial_b_MHz": {"HSE06": -0.72, "DD-PBE0": -0.74, "r²SCAN": -0.63, "PBEsol": -0.83}, "principal_values_in_HSE06_MHz": [-162, -160, -159], "quadrupole_coupling_eQVzz/h_MHz": {"HSE06": 170, "DD-PBE0": 169, "r²SCAN": 159, "PBEsol": 163}, "η_in_HSE06": 0.14}, {"nucleus": "¹¹⁵In", "count": 1, "place_Å": "4.01 2.59 -1.52", "from_the_nearest_atom_with_the_most_spin_Å": 2.23, "neighbours": "6 O at 2.11 to 2.23 Å", "spin_on_each_atom": {"HSE06": -0.006, "DD-PBE0": -0.006, "r²SCAN": -0.006, "PBEsol": -0.004}, "spin_in_its_sphere_in_HSE06": {"s": -0.006, "p": -0.005, "d": 0.002}, "isotropic_a_MHz": {"HSE06": -143, "DD-PBE0": -141, "r²SCAN": -150, "PBEsol": -126}, "axial_b_MHz": {"HSE06": 0.53, "DD-PBE0": 0.54, "r²SCAN": 1.0, "PBEsol": 0.85}, "principal_values_in_HSE06_MHz": [-143, -143, -142], "axis_of_b_in_HSE06": "-0.57 0.82 0.09", "quadrupole_coupling_eQVzz/h_MHz": {"HSE06": 159, "DD-PBE0": 158, "r²SCAN": 139, "PBEsol": 123}, "η_in_HSE06": 0.5}, {"nucleus": "¹¹⁵In", "count": 1, "place_Å": "1.33 2.21 -3.72", "from_the_nearest_atom_with_the_most_spin_Å": 2.27, "neighbours": "6 O at 2.10 to 2.27 Å", "spin_on_each_atom": {"HSE06": -0.006, "DD-PBE0": -0.006, "r²SCAN": -0.006, "PBEsol": -0.006}, "spin_in_its_sphere_in_HSE06": {"s": -0.005, "p": -0.005, "d": 0.001}, "isotropic_a_MHz": {"HSE06": -120, "DD-PBE0": -118, "r²SCAN": -122, "PBEsol": -115}, "axial_b_MHz": {"HSE06": -1.28, "DD-PBE0": -1.3, "r²SCAN": -1.53, "PBEsol": -1.16}, "principal_values_in_HSE06_MHz": [-122, -119, -118], "axis_of_b_in_HSE06": "0.98 -0.21 -0.05", "quadrupole_coupling_eQVzz/h_MHz": {"HSE06": -105, "DD-PBE0": -105, "r²SCAN": -97.8, "PBEsol": -97.3}, "η_in_HSE06": 0.46}, {"nucleus": "¹⁷O", "count": 1, "place_Å": "2.97 1.43 -5.04", "from_the_nearest_atom_with_the_most_spin_Å": 2.72, "neighbours": "4 In at 2.17 to 2.25 Å", "spin_on_each_atom": {"HSE06": 0.046, "DD-PBE0": 0.047, "r²SCAN": 0.055, "PBEsol": 0.062}, "spin_in_its_sphere_in_HSE06": {"s": 0.001, "p": 0.044}, "isotropic_a_MHz": {"HSE06": -4.87, "DD-PBE0": -4.48, "r²SCAN": -5.32, "PBEsol": -0.49}, "core's_part_of_a_in_HSE06_MHz": 7.3, "axial_b_MHz": {"HSE06": -8.77, "DD-PBE0": -8.91, "r²SCAN": -9.94, "PBEsol": -10.4}, "principal_values_in_HSE06_MHz": [-22.4, 4.0, 3.79], "axis_of_b_in_HSE06": "0.06 -0.03 1.00", "quadrupole_coupling_eQVzz/h_MHz": {"HSE06": 1.94, "DD-PBE0": 1.94, "r²SCAN": 1.83, "PBEsol": 1.67}, "η_in_HSE06": 0.76}, {"nucleus": "¹⁷O", "count": 1, "place_Å": "2.67 -1.00 -0.07", "from_the_nearest_atom_with_the_most_spin_Å": 3.04, "neighbours": "3 In at 2.11 to 2.12 Å", "spin_on_each_atom": {"HSE06": 0.035, "DD-PBE0": 0.037, "r²SCAN": 0.082, "PBEsol": 0.127}, "spin_in_its_sphere_in_HSE06": {"s": 0.001, "p": 0.032}, "isotropic_a_MHz": {"HSE06": -9.17, "DD-PBE0": -9.27, "r²SCAN": -16.6, "PBEsol": -10.5}, "core's_part_of_a_in_HSE06_MHz": 5.17, "axial_b_MHz": {"HSE06": -6.17, "DD-PBE0": -6.51, "r²SCAN": -13.2, "PBEsol": -18.9}, "principal_values_in_HSE06_MHz": [-21.5, -3.01, -2.99], "axis_of_b_in_HSE06": "0.19 -0.65 0.73", "quadrupole_coupling_eQVzz/h_MHz": {"HSE06": 3.23, "DD-PBE0": 3.2, "r²SCAN": 2.34, "PBEsol": 1.67}, "η_in_HSE06": 0.11}, {"nucleus": "¹¹⁵In", "count": 1, "place_Å": "3.94 2.55 -6.62", "from_the_nearest_atom_with_the_most_spin_Å": 4.7, "neighbours": "6 O at 2.13 to 2.23 Å", "spin_on_each_atom": {"HSE06": 0.0, "DD-PBE0": 0.0, "r²SCAN": 0.0, "PBEsol": 0.0}, "spin_in_its_sphere_in_HSE06": {"s": -0.001, "d": 0.001}, "isotropic_a_MHz": {"HSE06": -19.2, "DD-PBE0": -19.1, "r²SCAN": -26.3, "PBEsol": -26.7}, "axial_b_MHz": {"HSE06": 0.95, "DD-PBE0": 0.99, "r²SCAN": 1.01, "PBEsol": 1.15}, "principal_values_in_HSE06_MHz": [-20.3, -20.1, -17.3], "axis_of_b_in_HSE06": "-0.43 -0.48 0.76", "quadrupole_coupling_eQVzz/h_MHz": {"HSE06": -111, "DD-PBE0": -111, "r²SCAN": -106, "PBEsol": -108}, "η_in_HSE06": 0.9}], "agreement_between_methods": {"about": "Each is against HSE06. The overlap is 1 − Σ|s − s′|/Σ(|s| + |s′|) over all atoms, and is 1 where their spins are the same. The counts and the mean are over the shells above that have a principal value of 5 MHz or more in HSE06, and the mean is of the changes' sizes, in the principal value whose axis lies nearest to that of HSE06's largest. DD-PBE0 has nearly HSE06's share of exact exchange in this host, so their agreement is little test.", "DD-PBE0": {"overlap_of_the_atoms'_spins": 0.99, "shells_with_the_same_sign_of_a": "7 of 7", "same_strongest_shell": true, "mean_change_in_the_largest_principal_value_percent": 1}, "r²SCAN": {"overlap_of_the_atoms'_spins": 0.9, "shells_with_the_same_sign_of_a": "7 of 7", "same_strongest_shell": true, "mean_change_in_the_largest_principal_value_percent": 24}, "PBEsol": {"overlap_of_the_atoms'_spins": 0.74, "shells_with_the_same_sign_of_a": "7 of 7", "same_strongest_shell": true, "mean_change_in_the_largest_principal_value_percent": 32}}, "host_crystal": {"space_group": "Ia-3", "primitive_cell_Å": ["5.0785 5.0785 5.0785", "5.0785 -5.0785 -5.0785", "-5.0785 5.0785 -5.0785"], "supercell_matrix": [[-1, 1, 0], [-1, -1, -2], [-1, -2, -1]], "nearest_image_Å": 14.4}, "run_times": ["a rough start in PBEsol or PBEsol+U, an HSE06 relaxation, and the couplings in HSE06 and then in the three other methods, in VASP (159 atoms): 5,670 s on 32 vCPUs (AMD EPYC)."]}